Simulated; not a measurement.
{"what": "the Si 2p XPS line, atom by atom", "series": ["the Si 2p line in this stack, by the atom's bonds and depth, with typical atoms of the commonest and the most unlike bondings", "the core lines of HfO₂/SiO₂ on Si(001) and of stacks of the same bonding, by the high-κ layer's share of Zr", "the core lines of HfO₂/SiO₂ on Si(001) and of stacks of the same bonding, by the channel's share of Ge", "the Si 2p line of a film, from that of the Si beside it, by the film", "the Si 2p line of Si in each bonding at an interface, from that of the Si there, by the stack"], "stack": "HfO₂/SiO₂ on Si(001)", "model": "The clean cell has 289 atoms and is 10.9 × 10.9 Å in the plane. It repeats 16 Å of Si, 6 Å of amorphous SiO₂, 10 Å of amorphous HfO₂ and 6 Å of amorphous SiO₂, with no vacuum. The cell is a periodic stack of 16 Å of Si(001), at its own r²SCAN lattice in the plane, and 10 Å of amorphous HfO₂, of about 9.5 g/cm³, with 6 Å of amorphous SiO₂ between them on each side. The channel's two faces have 24 Si–O and 4 Si–H bonds, and 2 Si–Si between their own atoms. The film has just enough oxygen to close every shell. The learned potentials NEP89 and PET-MAD melted the film and cooled it over about 160 ps, with restraints that kept the faces' chosen bonds, the layers and a small dipole, and kept it from crystallising. It was chosen from several such quenches for a clean gap and a weak field in the channel, in r²SCAN. r²SCAN made and undid 24 defects in it, to let it settle, and relaxed its atoms and its period. A real interface has many local structures, and this is only one model.", "method": "XPS binding energies by ΔSCF in VASP 6.6.1, with plane waves to 420 eV and PAW potentials, in the screened hybrid HSE06, the meta-GGA r²SCAN and the GGA PBEsol, each self-consistent. A binding energy is the total energy with one core electron taken from one atom, less the ground state's, with the atoms held. The valence electrons relax about the hole. The hole is spherical and has no spin, and the other core electrons are frozen, so there are no multiplets, spin–orbit splittings, satellites or widths. The structures were relaxed beforehand in our DFT code's HSE06. The runs have the one k-point (¼, ¼, ¼). The electron leaves the cell, and the hole's periodic images are removed by this study's own solution of Komsa and Pasquarello's model, with the layers' calculated optical permittivities. That leaves a lone hole at its nearest interface, with the thick layer on each side going on for ever, and with any layer of under 8.5 Å between them as it is. No layer has free carriers. The PAW files are H, Hf_sv_GW, O and Si_GW. VASP's warning from BRMIX comes once, as a charged cell's run starts from neutral atoms' densities, and is harmless there. Where mixing didn't settle, a run went on by direct minimisation, and any error from FEXCP is that first try's.", "known_errors": "Against measurements, this study's HSE06 values (r²SCAN's at metals) were off on average by 0.32 eV (28.4%) in 55 shifts of atoms at interfaces or defects (with the right sign in 50 of the 51 of 0.3 eV or more), 0.33 eV (12.1%) in 16 shifts between layers (with the right sign in 16 of the 16 of 0.3 eV or more) and 0.42 eV (42% of a typical shift of 1 eV) in 38 lines counted from another element's or from a metal's Fermi level. Our marks are 25% with nine right signs in ten for each of the first two groups, and 0.5 eV for the third. By those, the first misses. Without GeO₂'s values, whose miss led us to change Ge's PAW file, the first group was 0.29 eV (26.6%) off, and the first misses. 49 more measured values have no calculated one. A measured peak's assignment to a bonding is itself often inferred, and some were measured on another shell, as Ga's and Ge's 3d. Of the shifts in the first two groups, Si's 36 were 0.20 eV (10.8%) off. As a test of the frozen core, HSE06's shifts between gas molecules were set against all-electron ΔSCF in PySCF: Si 2p was, on average over 5 shifts, 0.26 eV (12%) too large. In r²SCAN, a cell of twice the area moved six shifts in three clean stacks by up to 0.04 eV (4% of a shift of 1 eV), and a 4 × 4 mesh of k-points by up to 0.01. A shift between two layers includes this model's interface dipole. Its error can only be judged from the band offsets, which have the functional's own error too. In our DFT code's HSE06 its barrier for holes from Si into amorphous SiO₂, as a mean over its interfaces, is 0.61 eV (14%) under the median of 4 laboratories' measurements. In our DFT code's HSE06 its barrier for holes from amorphous HfO₂ into amorphous SiO₂, as a mean over its interfaces, is 0.54 eV (53%) under the median of 2 laboratories' measurements.", "conventions": "A shift is positive where the binding energy is higher, and counts from a layer's mean line in the clean stack: Si 2p from that of the Si. A mean line is that of the layer's regular inner atoms, with their mean initial state and the mean screening of up to three of them. A shift's initial-state part is that of the core's Kohn–Sham level in the ground state, and its final-state part is the rest, which comes from how the hole is screened. Each binding energy is calculated as a difference from the same line in a gas, and put on an absolute scale by the measured Si 2p at 107.3 eV in SiH₄ (as given in Ozaki, arXiv:1607.05544, 2016). A shift uses no measured value. The valence edge of Si is its bulk's, at the layer's middle in the clean stack, in each functional's own bands, and a crystal's includes spin–orbit coupling. Its distance from this cell's last filled level is our DFT code's, with r²SCAN's for PBEsol. A measurement from the Fermi level is higher by that level's height over the edge. An IAO charge is an atom's charge in our DFT code's intrinsic atomic orbitals, in HSE06, without the hole. Atoms keep their numbers in the clean stack. A depth counts from the plane that divides two layers, which an interface's own atoms can lie on either side of. Interface 1 is the upper (001) face of Si under SiO₂. Interface 2 is the first interface of SiO₂ with HfO₂. Interface 3 is the second interface of SiO₂ with HfO₂. Interface 4 is the lower (001) face of Si under SiO₂.", "mean_lines": [{"line": "Si 2p", "layer": "Si", "inner_atoms": 64, "of_which_a_hole_counts_in_the_mean": 1, "shift_eV": "the zero", "Si 2p binding energy from the valence edge of Si, eV": {"HSE06": 99.13, "r²SCAN": 99.28, "PBEsol": 99.59}, "standard_deviation_of_their_initial_state_shifts_in_PBEsol_eV": 0.07, "slope_of_the_layer's_initial_state_shifts_along_z_in_PBEsol_eV_per_nm": 0.03, "part of the line that is screening by the other layers, in the continuum model, eV": 0.02}, {"line": "Si 2p", "layer": "amorphous SiO₂ between interfaces 1 and 2", "inner_atoms": 9, "of_which_a_hole_counts_in_the_mean": 3, "shift_eV": {"HSE06": 3.74, "r²SCAN": 3.83, "PBEsol": 3.45}, "Si 2p binding energy from the valence edge of Si, eV": {"HSE06": 102.87, "r²SCAN": 103.11, "PBEsol": 103.04}, "standard_deviation_of_their_initial_state_shifts_in_PBEsol_eV": 0.21, "slope_of_the_layer's_initial_state_shifts_along_z_in_PBEsol_eV_per_nm": -0.34, "part of the line that is screening by the other layers, in the continuum model, eV": -0.54}, {"line": "Si 2p", "layer": "amorphous SiO₂ between interfaces 3 and 4", "inner_atoms": 8, "of_which_a_hole_counts_in_the_mean": 3, "shift_eV": {"HSE06": 3.92, "r²SCAN": 4.01, "PBEsol": 3.61}, "Si 2p binding energy from the valence edge of Si, eV": {"HSE06": 103.06, "r²SCAN": 103.29, "PBEsol": 103.2}, "standard_deviation_of_their_initial_state_shifts_in_PBEsol_eV": 0.54, "slope_of_the_layer's_initial_state_shifts_along_z_in_PBEsol_eV_per_nm": -0.11, "part of the line that is screening by the other layers, in the continuum model, eV": -0.56}], "atoms_with_a_hole": [{"atom": "Si53", "place": "7.2 Å into the Si from interface 1", "bonds_angstrom": {"Si45": 2.351, "Si63": 2.353, "Si62": 2.353, "Si48": 2.364}, "iao_charge": 0.0, "Si 2p shift, eV": {"HSE06": 0.0, "r²SCAN": 0.0, "PBEsol": 0.0}, "parts_of_PBEsol's_shift_eV": {"initial_state": 0.0, "final_state": 0.0}}, {"atom": "Si91", "place": "0.6 Å into the Si from interface 1", "bonds_angstrom": {"H102": 1.478, "O97": 1.66, "Si81": 2.312, "Si88": 2.326}, "iao_charge": 0.67, "Si 2p shift, eV": {"HSE06": 0.95, "r²SCAN": 1.0, "PBEsol": 0.85}, "parts_of_PBEsol's_shift_eV": {"initial_state": 0.25, "final_state": 0.6}}, {"atom": "Si93", "place": "0.5 Å into the Si from interface 1", "bonds_angstrom": {"H104": 1.491, "Si82": 2.368, "Si87": 2.377, "Si92": 2.434}, "iao_charge": 0.07, "Si 2p shift, eV": {"HSE06": 0.25, "r²SCAN": 0.26, "PBEsol": 0.2}, "parts_of_PBEsol's_shift_eV": {"initial_state": -0.01, "final_state": 0.21}}, {"atom": "Si275", "place": "1.8 Å into the amorphous SiO₂ from interface 1", "bonds_angstrom": {"O205": 1.616, "O214": 1.617, "O100": 1.633, "O103": 1.635}, "iao_charge": 1.83, "Si 2p shift, eV": {"HSE06": 3.71, "r²SCAN": 3.81, "PBEsol": 3.42}, "parts_of_PBEsol's_shift_eV": {"initial_state": 1.55, "final_state": 1.87}}, {"atom": "Si217", "place": "2.9 Å into the amorphous SiO₂ from interface 1", "bonds_angstrom": {"O221": 1.604, "O129": 1.629, "O237": 1.641, "O272": 1.644}, "iao_charge": 1.82, "Si 2p shift, eV": {"HSE06": 3.98, "r²SCAN": 4.07, "PBEsol": 3.68}, "parts_of_PBEsol's_shift_eV": {"initial_state": 1.69, "final_state": 1.99}}, {"atom": "Si254", "place": "2.5 Å into the amorphous SiO₂ from interface 2", "bonds_angstrom": {"O120": 1.603, "O241": 1.61, "O214": 1.621, "O156": 1.628}, "iao_charge": 1.83, "Si 2p shift, eV": {"HSE06": 3.59, "r²SCAN": 3.69, "PBEsol": 3.32}, "parts_of_PBEsol's_shift_eV": {"initial_state": 1.26, "final_state": 2.06}}, {"atom": "Si131", "place": "2.6 Å into the amorphous SiO₂ from interface 3", "bonds_angstrom": {"O161": 1.6, "O213": 1.611, "O276": 1.658, "O258": 1.678}, "iao_charge": 1.83, "Si 2p shift, eV": {"HSE06": 4.63, "r²SCAN": 4.7, "PBEsol": 4.26}, "parts_of_PBEsol's_shift_eV": {"initial_state": 2.28, "final_state": 1.98}}, {"atom": "Si154", "place": "2.5 Å into the amorphous SiO₂ from interface 4", "bonds_angstrom": {"O171": 1.604, "O180": 1.614, "O177": 1.643, "O118": 1.647}, "iao_charge": 1.8, "Si 2p shift, eV": {"HSE06": 3.16, "r²SCAN": 3.26, "PBEsol": 2.9}, "parts_of_PBEsol's_shift_eV": {"initial_state": 1.03, "final_state": 1.87}}, {"atom": "Si257", "place": "2.4 Å into the amorphous SiO₂ from interface 4", "bonds_angstrom": {"O177": 1.618, "O117": 1.623, "O223": 1.631, "O213": 1.635}, "iao_charge": 1.83, "Si 2p shift, eV": {"HSE06": 3.88, "r²SCAN": 3.97, "PBEsol": 3.57}, "parts_of_PBEsol's_shift_eV": {"initial_state": 1.61, "final_state": 1.96}}, {"atom": "Si8", "place": "0.3 Å into the Si from interface 4", "bonds_angstrom": {"O108": 1.624, "O118": 1.646, "Si11": 2.38, "Si14": 2.397}, "iao_charge": 1.08, "Si 2p shift, eV": {"HSE06": 1.81, "r²SCAN": 1.85, "PBEsol": 1.64}, "parts_of_PBEsol's_shift_eV": {"initial_state": 0.99, "final_state": 0.65}}, {"atom": "Si5", "place": "0.6 Å into the Si from interface 4", "bonds_angstrom": {"O115": 1.642, "Si14": 2.327, "Si13": 2.347, "Si6": 2.436}, "iao_charge": 0.59, "Si 2p shift, eV": {"HSE06": 0.97, "r²SCAN": 0.99, "PBEsol": 0.88}, "parts_of_PBEsol's_shift_eV": {"initial_state": 0.54, "final_state": 0.34}}, {"atom": "Si12", "place": "1.8 Å into the Si from interface 4", "bonds_angstrom": {"Si3": 2.318, "Si20": 2.347, "Si2": 2.376, "Si17": 2.383}, "iao_charge": -0.16, "Si 2p shift, eV": {"HSE06": -0.18, "r²SCAN": -0.18, "PBEsol": -0.17}, "parts_of_PBEsol's_shift_eV": {"initial_state": -0.27, "final_state": 0.1}}], "agreement_of_the_functionals_on_those_shifts": {"margin": 0.1, "all methods": {"on_each_atom's_sign": {"agree": 11, "disagree": 0, "too_close_to_tell": 1}, "on_each_pair's_order": {"agree": 63, "disagree": 0, "too_close_to_tell": 3}}, "r²SCAN against HSE06": {"on_each_atom's_sign": {"agree": 11, "disagree": 0, "too_close_to_tell": 1}, "on_each_pair's_order": {"agree": 64, "disagree": 0, "too_close_to_tell": 2}, "mean_difference": 0.0558, "mean_absolute_difference_as_percent_of_the_mean_size": 2.5, "mean_absolute_difference_in_changes_between_atoms_as_percent_of_their_mean_size": 2.3}, "PBEsol against HSE06": {"on_each_atom's_sign": {"agree": 11, "disagree": 0, "too_close_to_tell": 1}, "on_each_pair's_order": {"agree": 63, "disagree": 0, "too_close_to_tell": 3}, "mean_difference": -0.183, "mean_absolute_difference_as_percent_of_the_mean_size": 8.2, "mean_absolute_difference_in_changes_between_atoms_as_percent_of_their_mean_size": 7.5}}, "PBEsol's initial-state shifts of all the Si atoms, with no hole": [{"layer": "Si", "bonded_to": "two Si, one H and one O", "atoms": 2, "mean_eV": 0.29, "range_eV": [0.25, 0.34]}, {"layer": "Si", "bonded_to": "three Si and one H", "atoms": 2, "mean_eV": -0.11, "range_eV": [-0.22, -0.01]}, {"layer": "Si", "bonded_to": "two O and two Si", "atoms": 10, "mean_eV": 0.92, "range_eV": [0.68, 1.19]}, {"layer": "Si", "bonded_to": "three Si and one O", "atoms": 2, "mean_eV": 0.64, "range_eV": [0.54, 0.73]}, {"layer": "Si", "bonded_to": "four Si", "atoms": 80, "mean_eV": -0.05, "range_eV": [-0.56, 0.17]}, {"layer": "amorphous SiO₂ between interfaces 1 and 2", "bonded_to": "four O", "atoms": 13, "mean_eV": 1.41, "range_eV": [0.97, 1.82]}, {"layer": "amorphous SiO₂ between interfaces 3 and 4", "bonded_to": "four O", "atoms": 13, "mean_eV": 1.56, "range_eV": [0.75, 2.35]}], "median minutes for one hole on 32 CPUs, with each functional starting from the last one's orbitals": {"PBEsol": 8.9, "r²SCAN": 9.7, "HSE06": 65.4}, "run_times": ["single points of the ground state in VASP, in PBEsol, then r²SCAN, then HSE06 (289 atoms): 4,822 s on 32 vCPUs (AMD EPYC).", "single points with a core hole in VASP, in PBEsol, then r²SCAN, then HSE06, 12 runs (289 atoms): 3,997 to 8,116 s each on 32 vCPUs (AMD EPYC, Intel Xeon)."]}